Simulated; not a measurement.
{"formula": "MgSiAsP", "space_group": "Cc", "property": "core-level shift in X-ray photoemission", "of": {"line": "Si 2p", "reference": "silicon, in space group 227"}, "method": {"name": "r²SCAN without spin–orbit coupling, with a core electron taken out of one atom in a supercell of 64 atoms, and the valence electrons relaxed (ΔSCF). Our own script subtracts the reference crystal's result", "program": "VASP 6.6.1, with our DFT code and pydefect 0.10.1 for a charged supercell's images", "known_error": "In our tests on 31 lines of mostly covalent crystals with a gap and no oxygen or halogen, it missed the measured shifts by 0.3 eV on average, usually too high, and by about 0.9 in diamond, AlN and ZnS, while in ionic oxides most shifts were about 1 eV too high."}, "notes": ["The hole leaves the supercell charged. The screening part includes a correction of +0.23 eV for its periodic images, with the electrons' permittivity of 8.1 to 8.5 that our DFT code gives in r²SCAN.", "Counted from the valence band's top, as the known error's measurements of such crystals are too, a shift tells as much of that top as of the atom's charge. Counted from the Fermi level, as most spectra are, the line would lie higher by up to that top's real distance from the conduction band. The top is r²SCAN's, whose error differs between kinds of state, so a small shift between two crystals with unlike tops may be the functional's.", "The reference is counted from its valence band's top, so the shift is higher than it would be from its Fermi level, by up to its gap. The reference's hole is corrected for its periodic images, and that is subtracted with it.", "A positive shift is a higher binding energy than the reference's. The initial-state part is from the level's depth in the ground state, and the screening part is positive where the hole is screened less well than in the reference. Satellites, vibrations and surfaces are left out.", "The level's depth is from the crystal's own cell, and the screening part from two runs of the supercell with the same settings, with the hole and without. There the hole's atom is a species of its own, and the others may have softer PAW files.", "The reference was calculated at its measured structure.", "The remaining notes are on the crystal's structure and ground state.", "The gap in r²SCAN is typically 20 to 30% too narrow, by our tests."], "values": {"binding_energy_from_the_valence_band_top_eV": 99.67, "binding_energy_shift_eV": 0.88, "initial_state_part_eV": 0.73, "screening_part_eV": 0.15, "counted_from": "the valence band's top", "reference_counted_from": "the valence band's top"}, "structure": {"cell": {"a": 8.232, "b": 8.232, "c": 6.594, "beta": 127.78}, "sites": [["Mg", "4a", 0, 0.1317, 0], ["Si", "4a", 0.0118, 0.3802, 0.4996], ["As", "4a", 0.1519, 0.1429, 0.7494], ["P", "4a", 0.1127, 0.3969, 0.2502]], "relaxed_in": "r²SCAN", "starting_structure": "a calculated one from the Open Quantum Materials Database"}, "ground_state": {"method": "r²SCAN", "program": "our DFT code", "energy_above_hull_meV_per_atom": 2, "magnetic_order": "none"}, "run_times": {"this_property": ["Our DFT code, r²SCAN DFPT permittivity and Born charges with their ground state (8 atoms, 5×5×5 k-mesh, further k-points of its own for the field's response): 34 s on 16 vCPUs (AMD EPYC).", "pydefect, image-charge correction, 2 runs: 2 s each on 4 vCPUs (AMD EPYC).", "Our DFT code, r²SCAN DFPT permittivity and Born charges with their ground state (2 atoms, 9×9×9 k-mesh, further k-points of its own for the field's response): 3 s on 4 vCPUs (AMD EPYC).", "Its runs, timed or not, include those on its reference."]}}